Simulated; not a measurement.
{"formula": "K2Pu3O8(SeO3)2", "space_group": "P-1", "property": "relaxed structure and formation energy", "method": {"name": "r²SCAN+U (U = 1 eV on Pu)", "program": "dft", "known_error": "On 18 oxides and halides of Np and Pu in our tests, each left out of the fit of its elements' energies, it missed measured formation enthalpies by 0.04 eV per atom on average, but, partly against estimated enthalpies, it put some halides 0.05 to 0.27 too low."}, "notes": ["The values with spin–orbit coupling rest on a further run, with no atom moved and the spins started along c. All the others leave it out.", "The hull is built from a list of measured and predicted phases of these elements, in the same method. Most of those were relaxed by a learned potential and then loosely by DFT, which in a few left the potential's cell as it was.", "The energies of the metals with a U, and of O₂, F₂ and Cl₂, each have a shift that is fitted to measured formation enthalpies.", "The density takes Pu's mass number as 244.", "A label such as Pu1 counts that element's sites, in the structure's order.", "The formation energy is relative to bcc K, Pu's fitted energy, trigonal Se and O₂'s fitted energy.", "Our list of phases has no other structure of this formula, so none was compared.", "The moments on plutonium are the spins alone, without the orbital moment, which opposes the spin and is usually as large or larger. The real moments on plutonium, and their order, may be quite different, or they may vanish.", "Plutonium has no stable isotope, so this crystal is radioactive.", "The formation energy isn't corrected for spin–orbit coupling.", "In our tests on NpO₂ and PuO₂, the gap in r²SCAN+U was 0.9 to 1.4 eV too narrow (against the measured gaps in McCleskey et al., J. Appl. Phys. 113, 013515, 2013).", "r²SCAN+U can choose the wrong magnetic order, or give one to a crystal that really has none."], "caution": "Some of these results are doubtful; see the notes after them.", "values": {"formation_energy_eV_per_atom": -2.19, "energy_above_hull_meV_per_atom": 42, "band_gap_eV": 1.47, "gap_is_direct": false, "least_direct_gap_eV": 1.51, "density_g_per_cm3": 5.6, "volume_Å3_per_atom": 16.84, "magnetic_order": "ferromagnetic", "kind_of_order_is_decided_in_this_method": false, "net_moment_μB_per_formula_unit": 6.0, "band_gap_with_spin_orbit_eV": 1.41, "dimensions_of_bonding": 3, "is_polar": false, "nearest_neighbours_Å": {"Se–O": 1.69, "Pu–O": 1.76, "K–O": 2.75}, "neighbours": {"K": "8 O (7 at 2.75 to 2.90 and 1 at 3.28 Å) [2 more O at 3.58 to 3.61 Å]", "Pu1": "8 O (2 at 1.78, 2 at 2.22 and 4 at 2.64 to 2.65 Å, the nearest two 180° apart)", "Pu2": "7 O (2 at 1.76 to 1.77 and 5 at 2.26 to 2.43 Å, the nearest two 178° apart) [distorted PuO₇ pentagonal bipyramid]", "Se": "3 O (1 at 1.69, 1 at 1.70 and 1 at 1.72 Å) [SeO₃ trigonal pyramid]", "O1": "1 Se at 1.72 Å, 2 Pu at 2.42 and 2.64 Å and 1 K at 3.28 Å", "O2 and O7": "1 Pu at 1.77 to 1.78 Å and 2 K at 2.81 to 2.90 Å", "O3": "1 Se at 1.69 Å, 1 Pu at 2.39 Å and 1 K at 2.75 Å", "O4": "3 Pu (1 at 2.22, 1 at 2.26 and 1 at 2.28 Å) and 1 K at 2.83 Å", "O5": "1 Se at 1.70 Å and 2 Pu at 2.43 and 2.65 Å", "O6": "1 Pu at 1.76 Å and 1 K at 2.77 Å"}, "shortest_distances_of_other_pairs_Å": {"K–Se": 3.62, "Pu–Pu": 3.69, "K–Pu": 3.79}, "lowest_mixture_of_other_formulas": [{"formula": "K2Se2O7", "space_group": "C2/c", "share_of_atoms": 0.524, "formation_energy_eV_per_atom": -1.307, "structure_is_from": "the Materials Project"}, {"formula": "PuO2", "space_group": "Fm-3m", "share_of_atoms": 0.429, "formation_energy_eV_per_atom": -3.613, "structure_is_from": "the Materials Project"}, {"formula": "O2", "share_of_atoms": 0.048}], "energy_above_that_mixture_meV_per_atom": 42}, "structure": {"cell": {"a": 6.959, "b": 6.82, "c": 8.186, "alpha": 105.36, "beta": 101.18, "gamma": 101.89}, "sites": [["K", "2i", 0.2827, 0.6313, 0.1648], ["Pu", "1a", 0, 0, 0], ["Pu", "2i", 0.407, 0.8153, 0.7733], ["Se", "2i", 0.1549, 0.3128, 0.4386], ["O", "2i", 0.042, 0.7098, 0.734], ["O", "2i", 0.0655, 0.2209, 0.9255], ["O", "2i", 0.2854, 0.568, 0.483], ["O", "2i", 0.3118, 0.9626, 0.0151], ["O", "2i", 0.2748, 0.173, 0.308], ["O", "2i", 0.3796, 0.0226, 0.6878], ["O", "2i", 0.4295, 0.602, 0.8535]], "relaxed_in": "r²SCAN+U (U = 1 eV on Pu)", "before_relaxation": {"source": "a guess, made by putting other elements into another crystal's structure, and relaxing or resizing it with learned potentials", "space_group": "P-1", "cell": {"a": 6.921, "b": 7.118, "c": 8.234, "alpha": 107.89, "beta": 101.64, "gamma": 98.5}, "sites": [["K", "2i", 0.3018, 0.6418, 0.1808], ["Pu", "1a", 0, 0, 0], ["Pu", "2i", 0.3969, 0.8204, 0.7698], ["Se", "2i", 0.1626, 0.3221, 0.4544], ["O", "2i", 0.0338, 0.7578, 0.7353], ["O", "2i", 0.0427, 0.2124, 0.9273], ["O", "2i", 0.2317, 0.5716, 0.4821], ["O", "2i", 0.3123, 0.9786, 0.0221], ["O", "2i", 0.3302, 0.2177, 0.3535], ["O", "2i", 0.3701, 0.0215, 0.6868], ["O", "2i", 0.4191, 0.611, 0.8451]]}}, "notes_on_the_results": {"notes": ["DFT reaches this structure both by itself and after a learned potential has taken the relaxation's first steps. No distortion of lower symmetry was looked for, except any that an order of spins or orbitals brings, so the crystal may be unstable against one.", "Another state ties with parallel spins, which are shown by convention.", "The crystal's relaxation moved far from the starting structure.", "Through its 8 O, Pu1 shares edges with 4 Pu and 2 Se. Through its 7 O, Pu2 shares edges with 3 Pu, and corners with 3 Se. Through its 3 O, Se shares an edge with 1 Pu, and corners with 3 Pu. That count leaves out K.", "The magnetic order is undecided, since the lowest states are too close to rank with confidence.", "Occupations of the f shells' natural orbitals, out of 1 for each spin, with U = 1 eV on Pu: Pu1, majority 0.99 × 2, 0.67, 0.38, 0.32, 0.16, 0.10 and minority 0.58, 0.26, 0.23, 0.13, 0.07, 0.04, 0.01; Pu2, majority 0.99, 0.98, 0.67, 0.34 × 2, 0.11 × 2 and minority 0.60, 0.25, 0.24, 0.10, 0.09, 0.04, 0.02. These 5f orbitals are found without spin–orbit coupling, which would mix them, so the real states are combinations of them.", "The electrons with a U may settle in several states, and this is the lowest that a search found in this cell.", "The band gap is indirect, from Γ to the zone-boundary point k = (0.5, −0.5, 0.5). Both edges of the gap belong to the majority spin. The least direct gap within one spin lies at Γ. Here k is in the reciprocal axes of the conventional cell."]}, "run_times": {"relaxation_and_ground_state": ["The learned potential PET-OMat, first guess at the structure, which DFT may not use (21 atoms): 11 s on 4 vCPUs (Intel Xeon).", "r²SCAN+U single point, 30 runs (spin-polarised): from 18 s (21 atoms, 24 k-points, light settings) to 6.3 min (42 atoms, 64 k-points) on 16 vCPUs, summing to 46 min.", "r²SCAN+U single point, 7 runs (21 atoms, 18 k-points, light settings): from 44 s to 4.5 min (both of those: spin-polarised) on 4 vCPUs (Intel Xeon), summing to 13 min.", "r²SCAN+U search for the lowest filling of the orbitals, 3 runs (21 atoms, spin-polarised, light settings): from 69 s (12 k-points) to 16 min (8 k-points) on 4 vCPUs (Intel Xeon), summing to 27 min.", "r²SCAN+U relaxation, 3 runs (21 atoms, spin-polarised): from 56 s (18 k-points, 2 steps) to 8.3 min (36 k-points, 15 steps) on 16 vCPUs, summing to 11 min.", "r²SCAN+U single point with band energies, 3 runs (21 atoms, spin-polarised): from 35 s (18 k-points, bands at 13 k-points) to 3.0 min (128 k-points, bands at 31 k-points) on 16 vCPUs, summing to 5.0 min.", "r²SCAN+U+SOC single point with band energies (21 atoms, 18 k-points, bands at 13 k-points): 5.2 min on 16 vCPUs (Intel Xeon).", "Together these used 21 vCPU-hours."]}}